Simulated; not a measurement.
{"formula": "MgAg5Al2", "space_group": "I4/mmm", "property": "optical response and colour of a metal", "method": {"name": "r²SCAN", "program": "dft", "known_error": "In our tests on 21 metals, its reflectance near 633 nm missed the measured one by 4 percentage points in the median, but by 19 to 28 in copper, TiN and AuAl₂, and in an earlier test by 38 in VN."}, "notes": ["The spectrum is that of independent particles, without local fields or spin–orbit coupling. The free electrons' damping isn't calculated, but taken as 0.1 eV. The transitions between bands are smeared by 0.1 eV, and their lifetimes, which would smooth peaks and dips, are left out.", "A reflectance is a flat surface's at normal incidence, and the colour is that of its mirror reflection in daylight. They and ε are means over polarisations. The film is free-standing and has that mean ε, and the sunlight is AM1.5G. The sphere is far smaller than the wavelength, and a value for a range is a mean over photon energy. The dip is the lowest clear local minimum from 390 to 750 nm, and its place is only rough.", "r²SCAN puts the filled d bands of Ag too high, so any transitions from them begin too low, in a true metal by some tenths of an eV.", "The lowest plasmon is taken as the first energy at which ε₁ rises through zero with an ε₂ under 2, or under 5 if that zero is sharp."], "structure": {"cell": {"a": 6.517, "c": 6.311}, "sites": [["Mg", "2a", 0, 0, 0], ["Ag", "2b", 0, 0, 0.5], ["Ag", "8f", 0.25, 0.25, 0.25], ["Al", "4c", 0, 0.5, 0]], "relaxed_in": "r²SCAN", "starting_structure": "a calculated one from the Alexandria database"}, "values": {"unscreened_plasma_energy_of_free_electrons_eV": 7.68, "least_unscreened_plasma_energy_over_polarisations_eV": 7.52, "polarisation_of_plasmon_and_onset": "none, as they are those of the mean ε", "lowest_plasmon_eV": null, "interband_onset_eV": null, "reflectance_percent": {"450 nm": 62, "550 nm": 65, "633 nm": 63, "650 nm": 62}, "permittivity_at_633_nm": {"ε1": -8.1, "ε2": 21}, "dip_in_reflectance": {"wavelength_nm": 690, "reflectance_percent": 60}, "interband_ε2": {"0.5 eV": 20, "0.75 eV": 12, "1 eV": 5.5, "1.25 eV": 12, "1.5 eV": 14, "2 eV": 20, "3 eV": 12, "5 eV": 3.0}, "plasmonic_quality_−ε1/ε2_at_633_nm": 0.38, "colour_CIELAB": {"L*": 84, "a*": -1, "b*": 1, "C*": 2}, "sunlight_absorbed_by_an_opaque_piece_percent": 27, "daylight_through_a_10_nm_film_percent": 22, "width_of_hyperbolic_range_eV": 0.0, "absorption_of_a_small_sphere_in_water_um2_per_um3": {"400 to 700 nm": 15, "700 to 1350 nm": 4.9}, "mean_interband_ε2_from_800_to_2500_nm": 11}, "ground_state": {"method": "r²SCAN", "program": "dft", "energy_above_hull_meV_per_atom": 34, "magnetic_order": "none"}, "notes_on_the_results": {"notes": ["The free electrons' plasma energy is 7.68 eV (7.5 across c and 8.0 along c). The mean ε₁ first rises through zero at 8.24 eV, but with an ε₂ of 2.1 that is too damped to count as a plasmon. With such a loss a zero counts only if its width is under a fifth of its energy, and this one's width is 8.01 eV. The mean ε has no plasmon up to 21 eV.", "Up to 8 eV, the mean ε₂ of the transitions between bands has a local peak of 20 at 2.0 eV. It is already over 1 at 0.3 eV, the lowest energy that is looked at, so no onset is given.", "At 633 nm, depending on the polarisation, it reflects 64% across c and 61% along c, a contrast of 3 points.", "The absorption of a small sphere of it in water has no strong, clear peak between 0.5 and 5 eV, but rises to 168 μm² per μm³ by 5 eV. The sphere's plasmon needs ε₁ near −3.5 and a small ε₂."]}, "run_times": {"this_property": ["r²SCAN single point with independent-particle optics (8 atoms, 8×8×8 k-mesh, 98 bands, k·p interpolation between the k-points): 83 s on 4 vCPUs (AMD EPYC)."]}}